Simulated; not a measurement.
{"formula": "SrPdWO6", "space_group": "P312", "property": "dielectric response", "method": {"name": "r²SCAN perturbation theory, at 0 K", "program": "dft", "known_error": "In our tests against measurements, in r²SCAN, electronic permittivities over 5, in transition metals' compounds, were typically 16% too high (12 crystals), and static ones under 20 in those compounds were 13% off (10, mostly measured at room temperature)."}, "notes": ["The indices and the reflectance, at normal incidence, hold well below the gap and above the vibrations, and the polarisability is by Clausius and Mossotti's relation. A single permittivity is a mean over directions, and the single index and the reflectance follow from the mean electronic permittivity. The principal indices are listed lowest first, and the birefringence is their spread.", "Tensors have x along a and y in the plane of a and b, and a Born tensor is that of the atom at its site's listed position, with a row for each direction of the field.", "The listed frequencies are harmonic, at Γ and transverse, with each degenerate set given once. Stability away from Γ wasn't calculated.", "The static permittivity is for a cell that keeps its shape, so it leaves out any part from a piezoelectric strain.", "The values leave out spin–orbit coupling.", "The remaining notes are on the crystal's structure and ground state.", "In our tests on compounds of Rh, Ir, Pd, Pt or Au with oxygen or a halogen, the gap in r²SCAN was typically 30 to 50% narrower than HSE06's, which may itself be too wide."], "caution": "Some of these results are doubtful; see the notes after them.", "structure": {"cell": {"a": 5.215, "c": 5.342}, "sites": [["Sr", "1a", 0, 0, 0], ["Pd", "1d", "1/3", "2/3", 0.5], ["W", "1f", "2/3", "1/3", 0.5], ["O", "6l", 0.3824, 0.0112, 0.702]], "relaxed_in": "r²SCAN", "starting_structure": "a calculated one from the Alexandria database"}, "values": {"static_permittivity": 15.4, "electronic_permittivity": 5.17, "ionic_permittivity": 10.2, "refractive_index": 2.27, "principal_refractive_indices": [1.815, 2.472, 2.472], "birefringence": 0.657, "reflectance_below_the_gap": 0.151, "electronic_polarisability_Å3_per_formula_unit": 17.5, "static_permittivity_tensor": [[16.6, 0, 0], [0, 16.6, 0], [0, 0, 12.9]], "electronic_permittivity_tensor": [[6.11, 0, 0], [0, 6.11, 0], [0, 0, 3.29]], "born_charges_e": [{"site": "Sr", "mean": 2.92, "tensor": [[2.61, 0, 0], [0, 2.61, 0], [0, 0, 3.52]]}, {"site": "Pd", "mean": 3.14, "tensor": [[4.12, 0, 0], [0, 4.12, 0], [0, 0, 1.17]]}, {"site": "W", "mean": 6.78, "tensor": [[8.41, 0, 0], [0, 8.41, 0], [0, 0, 3.52]]}, {"site": "O", "mean": -2.14, "tensor": [[-1.39, 0.39, 0.67], [-0.47, -3.65, 0.59], [0.57, 0.23, -1.37]]}], "infrared_active_frequencies_cm-1": [92, 123, 153, 188, 242, 253, 322, 480, 510, 533, 554, 586, 611], "permittivity_that_each_adds": [2.6, 1.49, 0.18, 1.06, 0.07, 0.84, 0.2, 3.05, 0.04, 0.07, 0.32, 0.07, 0.23], "other_optical_frequencies_cm-1": [318, 586, 773], "highest_polar_longitudinal_frequency_cm-1": 698}, "ground_state": {"method": "r²SCAN", "program": "dft", "energy_above_hull_meV_per_atom": 86, "magnetic_order": "none"}, "notes_on_the_results": {"notes": ["The k-mesh may be coarse for the vibrations. It wasn't refined further, since a small error in their forces would change the static permittivity by under 4%.", "Of the 10.2 that the ions add to the mean permittivity, 3.05 comes from the vibration at 480 cm⁻¹ (kinetic energy 79% O and 19% Pd), 2.60 from that at 92 cm⁻¹ (34% O, 29% Pd, 21% Sr and 16% W) and 1.49 from that at 123 cm⁻¹ (81% Sr). The polar vibrations' mean frequency, weighted by what each adds and taken over inverse squares, is 146 cm⁻¹.", "The lowest optical vibration's kinetic energy is 34% O, 29% Pd, 21% Sr and 16% W, and the highest one's 100% O."]}, "run_times": {"this_property": ["r²SCAN DFPT Γ-point phonons, permittivity and Born charges with their ground state (9 atoms, 5×5×5 k-mesh, further k-points of its own for the field's response): 22 s on 16 vCPUs (Intel Xeon)."]}}